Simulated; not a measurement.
{"material": "amorphous Al₀.₉Ge₀.₁O₁.₅₅ on Ge", "family": "amorphous insulators on silicon, germanium and other cubic channels", "design": {"channel": "Ge", "host": "Al", "guest": "Ge", "share": 0.1, "nitrogen": 0}, "what": "one periodic stack of amorphous Al₀.₉Ge₀.₁O₁.₅₅ and Ge(001), with two interfaces", "formula": "Al54Ge94O109", "method": "A stack is periodic, with two abrupt interfaces on Ge(001), and has no native oxide, interlayer, hydrogen or fixed charge. The insulator has just enough extra anions to take the electrons of the faces' cut bonds. The insulator was melted and quenched between the faces by the learned potential PET-MAD, with every mass set to 25 u, under restraints that keep the channel whole, its back bonds free of anions, the anions apart and the film unpolarised. Then r²SCAN relaxed it for up to about eight steps at one k-point, with the channel's inner planes held, and lined up the two sides by the potentials at their atoms. The insulator's edges are medians over 6 cells of the glass alone, which PET-MAD quenched and r²SCAN relaxed. They are from PBE0 with 1/ε∞ of exact exchange, in one snapshot of PET-MAD's zero-point and 300 K vibrations. The channel's edges are HSE06's at r²SCAN's lattice, with the valence edge raised as spin–orbit coupling raises r²SCAN's. The code is our DFT code, but for the channel's lattice and spin–orbit shift and the glass's ε∞, which are VASP's.", "check_against_measurements": {"summary": "This method failed its check, against internal photoemission from one group on 12 channels and photoemission from seven groups on silicon. Between channels, a change in the insulator's conduction edge over the channel's valence edge was 0.68 eV off (root mean square), where 0.5 was allowed and predicting no change gives 0.70. A change of insulator was 0.69 eV off for electrons, against 0.64, and 0.87 for holes, against 0.92. Without silica, both were about twice as far off as predicting no change. Against internal photoemission, the conduction edges of insulators other than silica lay 0.5 eV too low on silicon, on average, and 0.5 eV too high on germanium. Barriers for holes were 0.7 eV too high on average, and Al₂O₃'s and HfO₂'s on silicon 0.9 to 2.3 eV too high. Nine of the alloy channels weren't compared, SiGe among them. The channel's gap, which the barrier for electrons subtracts, is unchecked, as are the density, the permittivity and the bonds.", "properties": {}}, "caveats": ["The potential feels no long-range field, and it sets where the ions near the interface end up, and so the interface's dipole. Melting eight pairs again in r²SCAN moved their mean barriers by up to 0.7 eV, and the standard errors leave that out.", "A stack has a gap if r²SCAN gives it over 0.3 eV at its one k-point. The others are averaged in, and the mean is unsound if they are the majority.", "By our own rule, a cell is partly crystallised if its cations' strongest Bragg peak is over half a perfect crystal's. Glassy ones have 0.15 to 0.4 of it, and some lie between.", "The hybrid's gaps of these glasses can miss those of real films by about 2 eV either way. Silica's is 9.9 eV against a measured 8.9 (Afanas'ev and Stesmans, 2000)."], "against_photoemission": "This very pair wasn't compared. In the check's Al₂O₃ on Ge, the insulator's conduction edge over the channel's valence edge is 0.58 eV above one group's measured value, and the barrier for holes is 0.48 eV above what follows from that group's gap of the insulator. This design may miss by another amount.", "this_stack": {"electron_barrier_ev": 2.04, "hole_barrier_ev": 4.351, "r2scan_gap_at_one_k_point_ev": 0.516}, "mean_of_all_stacks": {"electron_barrier_ev": 2.369, "hole_barrier_ev": 4.023, "percent_with_a_gap": 90.0}, "partly_crystallised": false, "strongest_bragg_peak_of_the_cations": 0.174, "mean_atom_of_the_channel_faces": {"bonds_to_insulator_anions": 1.938, "bonds_to_insulator_cations": 0.0, "bonds_along_the_face": 0.0, "share_with_under_four_bonds": 0.062}, "largest_force_left_ev_angstrom": 0.109, "quench_ps": 14.1, "structure_from_learned_potential": {"lattice_angstrom": [[11.361, 0.0, 0.0], [0.0, 11.361, 0.0], [0.0, 0.0, 33.041]], "sites_fractional": [["Ge", 0.0277, 0.0225, 0.4304], ["Ge", 0.246, 0.2266, 0.4309], ["Ge", 0.0076, 0.5046, 0.4315], ["Ge", 0.2152, 0.718, 0.4538], ["Ge", 0.5271, 0.0113, 0.4319], ["Ge", 0.723, 0.2453, 0.4385], ["Ge", 0.517, 0.5388, 0.4291], ["Ge", 0.7344, 0.7365, 0.432], ["Ge", 0.1349, 0.3756, 0.389], ["Ge", 0.3825, 0.1176, 0.3872], ["Ge", 0.1343, 0.8623, 0.3927], ["Ge", 0.3607, 0.6445, 0.3911], ["Ge", 0.6209, 0.3823, 0.3896], ["Ge", 0.8764, 0.137, 0.3922], ["Ge", 0.6297, 0.8751, 0.3864], ["Ge", 0.8775, 0.6269, 0.3882], ["Ge", 0.0021, 0.2549, 0.3461], ["Ge", 0.2497, 0.9941, 0.3461], ["Ge", 0.0017, 0.7537, 0.3458], ["Ge", 0.2557, 0.5042, 0.3459], ["Ge", 0.5012, 0.2516, 0.3455], ["Ge", 0.7558, 0.0056, 0.3463], ["Ge", 0.4976, 0.7521, 0.3453], ["Ge", 0.7523, 0.4996, 0.3456], ["Ge", 0.125, 0.125, 0.3009], ["Ge", 0.375, 0.375, 0.3009], ["Ge", 0.125, 0.625, 0.3009], ["Ge", 0.375, 0.875, 0.3009], ["Ge", 0.625, 0.125, 0.3009], ["Ge", 0.875, 0.375, 0.3009], ["Ge", 0.625, 0.625, 0.3009], ["Ge", 0.875, 0.875, 0.3009], ["Ge", 0.0, 0.0, 0.2579], ["Ge", 0.25, 0.25, 0.2579], ["Ge", 0.0, 0.5, 0.2579], ["Ge", 0.25, 0.75, 0.2579], ["Ge", 0.5, 0.0, 0.2579], ["Ge", 0.75, 0.25, 0.2579], ["Ge", 0.5, 0.5, 0.2579], ["Ge", 0.75, 0.75, 0.2579], ["Ge", 0.125, 0.375, 0.2149], ["Ge", 0.375, 0.125, 0.2149], ["Ge", 0.125, 0.875, 0.2149], ["Ge", 0.375, 0.625, 0.2149], ["Ge", 0.625, 0.375, 0.2149], ["Ge", 0.875, 0.125, 0.2149], ["Ge", 0.625, 0.875, 0.2149], ["Ge", 0.875, 0.625, 0.2149], ["Ge", 0.0, 0.25, 0.1719], ["Ge", 0.25, 0.0, 0.1719], ["Ge", 0.0, 0.75, 0.1719], ["Ge", 0.25, 0.5, 0.1719], ["Ge", 0.5, 0.25, 0.1719], ["Ge", 0.75, 0.0, 0.1719], ["Ge", 0.5, 0.75, 0.1719], ["Ge", 0.75, 0.5, 0.1719], ["Ge", 0.125, 0.125, 0.1289], ["Ge", 0.375, 0.375, 0.1289], ["Ge", 0.125, 0.625, 0.1289], ["Ge", 0.375, 0.875, 0.1289], ["Ge", 0.625, 0.125, 0.1289], ["Ge", 0.875, 0.375, 0.1289], ["Ge", 0.625, 0.625, 0.1289], ["Ge", 0.875, 0.875, 0.1289], ["Ge", 0.9998, 0.0032, 0.0861], ["Ge", 0.2534, 0.2479, 0.088], ["Ge", 0.9989, 0.4992, 0.0866], ["Ge", 0.2542, 0.7476, 0.0858], ["Ge", 0.4993, 0.002, 0.0846], ["Ge", 0.7456, 0.2564, 0.0828], ["Ge", 0.4996, 0.4994, 0.0823], ["Ge", 0.7484, 0.7525, 0.0888], ["Ge", 0.1286, 0.3729, 0.0477], ["Ge", 0.3753, 0.1305, 0.0419], ["Ge", 0.1294, 0.8739, 0.0456], ["Ge", 0.3747, 0.6313, 0.0398], ["Ge", 0.6217, 0.3756, 0.0341], ["Ge", 0.8777, 0.133, 0.0431], ["Ge", 0.632, 0.8782, 0.0454], ["Ge", 0.8674, 0.6245, 0.0474], ["Ge", 0.0198, 0.2471, 0.0017], ["Ge", 0.2239, 0.0222, 0.0037], ["Ge", 0.9849, 0.7616, 0.0084], ["Ge", 0.2542, 0.4862, 0.0026], ["Ge", 0.464, 0.2691, 0.9925], ["Ge", 0.7809, 0.979, 0.0045], ["Ge", 0.519, 0.7505, 0.002], ["Ge", 0.7282, 0.5413, 0.9979], ["Al", 0.6106, 0.2317, 0.5277], ["Al", 0.42, 0.8757, 0.7045], ["Al", 0.3955, 0.3931, 0.6785], ["O", 0.3681, 0.1459, 0.7195], ["O", 0.1813, 0.5045, 0.9535], ["Ge", 0.6743, 0.3028, 0.8804], ["Al", 0.8243, 0.8173, 0.5256], ["O", 0.5072, 0.1289, 0.5105], ["O", 0.2897, 0.8548, 0.7374], ["O", 0.9838, 0.4614, 0.7378], ["O", 0.5551, 0.0357, 0.8354], ["O", 0.4816, 0.324, 0.539], ["O", 0.1987, 0.6251, 0.7544], ["Al", 0.0456, 0.7793, 0.5801], ["Al", 0.261, 0.9066, 0.7852], ["O", 0.787, 0.8926, 0.7004], ["Al", 0.4691, 0.9718, 0.5231], ["Al", 0.7257, 0.0657, 0.8325], ["Ge", 0.9129, 0.0823, 0.78], ["Al", 0.699, 0.5893, 0.5631], ["Al", 0.2, 0.3578, 0.7998], ["O", 0.7137, 0.6618, 0.842], ["O", 0.4577, 0.4772, 0.4716], ["Al", 0.0217, 0.1894, 0.8638], ["O", 0.0871, 0.2471, 0.6096], ["O", 0.9177, 0.4255, 0.4643], ["Al", 0.0755, 0.2579, 0.5532], ["O", 0.6328, 0.628, 0.4494], ["O", 0.1387, 0.0603, 0.8721], ["O", 0.024, 0.3493, 0.8797], ["Al", 0.2421, 0.7171, 0.7125], ["O", 0.9463, 0.7265, 0.5415], ["O", 0.5969, 0.9681, 0.5568], ["Al", 0.3663, 0.2695, 0.9015], ["Al", 0.2774, 0.7664, 0.851], ["O", 0.7472, 0.0299, 0.9577], ["Ge", 0.6589, 0.5348, 0.6606], ["O", 0.3153, 0.2617, 0.4751], ["O", 0.597, 0.8261, 0.8716], ["Al", 0.0417, 0.5693, 0.774], ["O", 0.1145, 0.481, 0.8132], ["O", 0.1385, 0.734, 0.6776], ["O", 0.3896, 0.7242, 0.69], ["O", 0.9056, 0.138, 0.8303], ["Al", 0.9977, 0.4811, 0.8521], ["Ge", 0.8927, 0.6339, 0.9268], ["Al", 0.0057, 0.8343, 0.8037], ["O", 0.3372, 0.4266, 0.79], ["O", 0.6461, 0.6663, 0.6928], ["Al", 0.504, 0.1984, 0.7343], ["O", 0.2887, 0.4099, 0.8882], ["O", 0.0857, 0.092, 0.5496], ["O", 0.7737, 0.9858, 0.8752], ["O", 0.3569, 0.265, 0.6489], ["O", 0.3833, 0.8648, 0.8155], ["Al", 0.6789, 0.9715, 0.7321], ["O", 0.2378, 0.7516, 0.9627], ["Al", 0.8204, 0.0848, 0.9158], ["Al", 0.4517, 0.4669, 0.5231], ["Al", 0.33, 0.8549, 0.9414], ["O", 0.8935, 0.6599, 0.694], ["Al", 0.3459, 0.548, 0.8735], ["O", 0.368, 0.3918, 0.987], ["O", 0.0056, 0.5809, 0.8945], ["O", 0.728, 0.7076, 0.7616], ["Al", 0.5758, 0.6957, 0.7417], ["O", 0.479, 0.9255, 0.4716], ["O", 0.0424, 0.3085, 0.6803], ["O", 0.6442, 0.1114, 0.4446], ["O", 0.4902, 0.3545, 0.7208], ["Al", 0.4271, 0.6706, 0.5629], ["O", 0.0107, 0.9668, 0.7771], ["Al", 0.4382, 0.6587, 0.645], ["O", 0.1609, 0.8283, 0.8191], ["Al", 0.0234, 0.3086, 0.7323], ["O", 0.7644, 0.0165, 0.7811], ["Al", 0.3281, 0.5803, 0.7795], ["Al", 0.3231, 0.1043, 0.6635], ["O", 0.1009, 0.6054, 0.4593], ["O", 0.7244, 0.2983, 0.4915], ["O", 0.2369, 0.6598, 0.8899], ["O", 0.8109, 0.7533, 0.9143], ["O", 0.3301, 0.0418, 0.5365], ["O", 0.3281, 0.5539, 0.5406], ["Al", 0.9722, 0.5637, 0.5484], ["O", 0.4998, 0.5108, 0.6581], ["O", 0.261, 0.46, 0.6899], ["O", 0.1571, 0.8744, 0.5755], ["O", 0.1712, 0.1139, 0.6891], ["O", 0.9309, 0.196, 0.7469], ["Al", 0.2514, 0.2618, 0.6053], ["O", 0.4635, 0.8489, 0.9665], ["O", 0.8206, 0.5107, 0.5399], ["O", 0.5401, 0.7311, 0.6156], ["Al", 0.1381, 0.4265, 0.6587], ["O", 0.2457, 0.9895, 0.95], ["O", 0.258, 0.0985, 0.6136], ["Ge", 0.6192, 0.5416, 0.8512], ["O", 0.7919, 0.7972, 0.4753], ["O", 0.9718, 0.985, 0.4774], ["Al", 0.7265, 0.0369, 0.5735], ["Al", 0.7786, 0.7412, 0.7114], ["Al", 0.9044, 0.502, 0.6923], ["O", 0.6136, 0.1024, 0.7235], ["O", 0.8214, 0.5244, 0.9549], ["O", 0.4967, 0.5642, 0.8817], ["O", 0.4058, 0.9763, 0.668], ["O", 0.548, 0.5668, 0.5504], ["O", 0.6223, 0.6467, 0.9817], ["O", 0.8747, 0.8071, 0.8322], ["Al", 0.3652, 0.2006, 0.521], ["O", 0.6765, 0.2128, 0.8353], ["Al", 0.0544, 0.161, 0.6536], ["O", 0.3323, 0.6456, 0.6076], ["Al", 0.0107, 0.687, 0.6585], ["Al", 0.4885, 0.4039, 0.7736], ["O", 0.7597, 0.4515, 0.6888], ["O", 0.5906, 0.4652, 0.8065], ["Ge", 0.4841, 0.9068, 0.8542], ["O", 0.9531, 0.7994, 0.6266], ["Al", 0.9569, 0.0668, 0.5215], ["O", 0.9742, 0.7103, 0.7734], ["Al", 0.863, 0.9317, 0.6462], ["O", 0.0231, 0.3355, 0.9599], ["O", 0.7136, 0.7461, 0.5564], ["O", 0.4581, 0.8115, 0.5468], ["Al", 0.7547, 0.8176, 0.8703], ["Al", 0.2306, 0.5508, 0.5829], ["O", 0.1641, 0.2831, 0.7538], ["O", 0.9752, 0.1203, 0.9135], ["O", 0.7545, 0.2248, 0.9142], ["O", 0.2424, 0.0602, 0.7856], ["O", 0.8463, 0.9697, 0.5432], ["O", 0.2441, 0.2662, 0.5519], ["O", 0.5564, 0.8559, 0.7343], ["O", 0.7385, 0.9455, 0.6166], ["Al", 0.2335, 0.1187, 0.8363], ["O", 0.0905, 0.6226, 0.5819], ["O", 0.7226, 0.5535, 0.6146], ["Al", 0.5095, 0.1918, 0.8348], ["O", 0.466, 0.5983, 0.7562], ["O", 0.4517, 0.2156, 0.944], ["O", 0.3574, 0.8658, 0.8876], ["O", 0.9085, 0.5407, 0.8139], ["O", 0.9376, 0.2242, 0.5232], ["O", 0.2146, 0.2314, 0.922], ["O", 0.1459, 0.242, 0.8291], ["O", 0.2193, 0.4243, 0.6125], ["O", 0.0128, 0.6903, 0.9595], ["O", 0.7062, 0.1847, 0.565], ["O", 0.5167, 0.3017, 0.8757], ["O", 0.3656, 0.1625, 0.8576], ["Al", 0.155, 0.6511, 0.9355], ["Al", 0.5946, 0.8289, 0.5791], ["Al", 0.1339, 0.3675, 0.9219], ["O", 0.0168, 0.5265, 0.6555], ["Al", 0.2099, 0.0157, 0.5692], ["Al", 0.8283, 0.6733, 0.8041], ["O", 0.0208, 0.4158, 0.5423], ["O", 0.7201, 0.448, 0.8777], ["O", 0.4894, 0.2456, 0.7858], ["O", 0.1308, 0.1312, 0.4466], ["Al", 0.2267, 0.146, 0.7379], ["O", 0.8919, 0.8747, 0.9921], ["Al", 0.1344, 0.0951, 0.9263], ["O", 0.949, 0.054, 0.6523], ["O", 0.106, 0.1165, 0.9844], ["O", 0.3358, 0.637, 0.8278], ["Al", 0.876, 0.3673, 0.5118]]}, "structure_after_r2scan": {"lattice_angstrom": [[11.361, 0.0, 0.0], [0.0, 11.361, 0.0], [0.0, 0.0, 33.041]], "sites_fractional": [["Ge", 0.0245, 0.0185, 0.4276], ["Ge", 0.2432, 0.2242, 0.4289], ["Ge", 0.0031, 0.5002, 0.4299], ["Ge", 0.2108, 0.7123, 0.4542], ["Ge", 0.5221, 0.0085, 0.4303], ["Ge", 0.7208, 0.2421, 0.4366], ["Ge", 0.5137, 0.5341, 0.4273], ["Ge", 0.7315, 0.734, 0.43], ["Ge", 0.1332, 0.3747, 0.3883], ["Ge", 0.3798, 0.1161, 0.3859], ["Ge", 0.1356, 0.8581, 0.3908], ["Ge", 0.3573, 0.644, 0.3896], ["Ge", 0.6205, 0.38, 0.3876], ["Ge", 0.8744, 0.1346, 0.3896], ["Ge", 0.6276, 0.8741, 0.3851], ["Ge", 0.8755, 0.625, 0.3873], ["Ge", 0.002, 0.2539, 0.3455], ["Ge", 0.2476, 0.9926, 0.3453], ["Ge", 0.0007, 0.7519, 0.3452], ["Ge", 0.2542, 0.5031, 0.3452], ["Ge", 0.4996, 0.2494, 0.3448], ["Ge", 0.7539, 0.0036, 0.3453], ["Ge", 0.4964, 0.7497, 0.3447], ["Ge", 0.7514, 0.4993, 0.3448], ["Ge", 0.125, 0.125, 0.3009], ["Ge", 0.375, 0.375, 0.3009], ["Ge", 0.125, 0.625, 0.3009], ["Ge", 0.375, 0.875, 0.3009], ["Ge", 0.625, 0.125, 0.3009], ["Ge", 0.875, 0.375, 0.3009], ["Ge", 0.625, 0.625, 0.3009], ["Ge", 0.875, 0.875, 0.3009], ["Ge", 0.0, 0.0, 0.2579], ["Ge", 0.25, 0.25, 0.2579], ["Ge", 0.0, 0.5, 0.2579], ["Ge", 0.25, 0.75, 0.2579], ["Ge", 0.5, 0.0, 0.2579], ["Ge", 0.75, 0.25, 0.2579], ["Ge", 0.5, 0.5, 0.2579], ["Ge", 0.75, 0.75, 0.2579], ["Ge", 0.125, 0.375, 0.2149], ["Ge", 0.375, 0.125, 0.2149], ["Ge", 0.125, 0.875, 0.2149], ["Ge", 0.375, 0.625, 0.2149], ["Ge", 0.625, 0.375, 0.2149], ["Ge", 0.875, 0.125, 0.2149], ["Ge", 0.625, 0.875, 0.2149], ["Ge", 0.875, 0.625, 0.2149], ["Ge", 0.0, 0.25, 0.1719], ["Ge", 0.25, 0.0, 0.1719], ["Ge", 0.0, 0.75, 0.1719], ["Ge", 0.25, 0.5, 0.1719], ["Ge", 0.5, 0.25, 0.1719], ["Ge", 0.75, 0.0, 0.1719], ["Ge", 0.5, 0.75, 0.1719], ["Ge", 0.75, 0.5, 0.1719], ["Ge", 0.125, 0.125, 0.1289], ["Ge", 0.375, 0.375, 0.1289], ["Ge", 0.125, 0.625, 0.1289], ["Ge", 0.375, 0.875, 0.1289], ["Ge", 0.625, 0.125, 0.1289], ["Ge", 0.875, 0.375, 0.1289], ["Ge", 0.625, 0.625, 0.1289], ["Ge", 0.875, 0.875, 0.1289], ["Ge", 0.9997, 0.0024, 0.0856], ["Ge", 0.253, 0.2477, 0.0873], ["Ge", 0.9983, 0.4987, 0.0864], ["Ge", 0.2533, 0.7478, 0.0857], ["Ge", 0.4998, 0.0014, 0.0845], ["Ge", 0.7455, 0.2547, 0.0827], ["Ge", 0.498, 0.4983, 0.082], ["Ge", 0.7485, 0.7523, 0.0882], ["Ge", 0.1254, 0.37, 0.0463], ["Ge", 0.3729, 0.1276, 0.0405], ["Ge", 0.1265, 0.8701, 0.0439], ["Ge", 0.371, 0.6288, 0.0389], ["Ge", 0.6191, 0.3731, 0.0332], ["Ge", 0.8746, 0.1286, 0.0416], ["Ge", 0.6301, 0.8761, 0.044], ["Ge", 0.8663, 0.623, 0.0459], ["Ge", 0.0189, 0.2408, 0.0007], ["Ge", 0.2213, 0.018, 0.0021], ["Ge", 0.9803, 0.7605, 0.006], ["Ge", 0.2526, 0.4809, 0.001], ["Ge", 0.4593, 0.2671, 0.9911], ["Ge", 0.7791, 0.9747, 0.0022], ["Ge", 0.5165, 0.7465, 0.0011], ["Ge", 0.7238, 0.5396, 0.9975], ["Al", 0.6069, 0.2231, 0.5255], ["Al", 0.4144, 0.8682, 0.7023], ["Al", 0.3907, 0.3839, 0.6761], ["O", 0.3615, 0.1346, 0.7169], ["O", 0.176, 0.496, 0.9515], ["Ge", 0.6705, 0.2921, 0.8767], ["Al", 0.8215, 0.8082, 0.524], ["O", 0.5051, 0.1201, 0.5068], ["O", 0.284, 0.8469, 0.735], ["O", 0.9792, 0.4523, 0.735], ["O", 0.5477, 0.0255, 0.8326], ["O", 0.4786, 0.3147, 0.5367], ["O", 0.1934, 0.616, 0.7519], ["Al", 0.0421, 0.7699, 0.578], ["Al", 0.2537, 0.8973, 0.783], ["O", 0.7801, 0.8845, 0.6972], ["Al", 0.466, 0.9611, 0.5207], ["Al", 0.7161, 0.054, 0.8299], ["Ge", 0.9081, 0.0744, 0.7779], ["Al", 0.6964, 0.5803, 0.5612], ["Al", 0.1942, 0.3481, 0.7976], ["O", 0.7083, 0.6506, 0.8389], ["O", 0.4567, 0.468, 0.4694], ["Al", 0.018, 0.1805, 0.862], ["O", 0.0808, 0.2341, 0.6062], ["O", 0.9108, 0.4178, 0.4612], ["Al", 0.0723, 0.248, 0.5503], ["O", 0.6277, 0.6264, 0.4457], ["O", 0.1353, 0.0508, 0.8703], ["O", 0.0195, 0.34, 0.8774], ["Al", 0.2369, 0.7088, 0.7103], ["O", 0.9434, 0.7173, 0.5391], ["O", 0.5963, 0.9581, 0.5526], ["Al", 0.3616, 0.2619, 0.9], ["Al", 0.2696, 0.7569, 0.849], ["O", 0.7406, 0.023, 0.955], ["Ge", 0.6547, 0.5251, 0.6585], ["O", 0.3133, 0.254, 0.4733], ["O", 0.5924, 0.8159, 0.8663], ["Al", 0.0351, 0.5588, 0.7722], ["O", 0.1083, 0.4707, 0.8108], ["O", 0.1329, 0.7279, 0.6756], ["O", 0.3842, 0.7171, 0.6873], ["O", 0.9038, 0.1313, 0.8275], ["Al", 0.9903, 0.4714, 0.8501], ["Ge", 0.8869, 0.6261, 0.9254], ["Al", 0.9987, 0.8246, 0.8009], ["O", 0.3309, 0.417, 0.7869], ["O", 0.6398, 0.6579, 0.69], ["Al", 0.4975, 0.1879, 0.7318], ["O", 0.2854, 0.4009, 0.8856], ["O", 0.085, 0.0831, 0.5451], ["O", 0.7682, 0.9761, 0.8722], ["O", 0.3506, 0.256, 0.6466], ["O", 0.3753, 0.8554, 0.8133], ["Al", 0.6734, 0.9638, 0.7295], ["O", 0.2337, 0.7443, 0.9605], ["Al", 0.8167, 0.0741, 0.9134], ["Al", 0.4489, 0.4586, 0.5211], ["Al", 0.3262, 0.8482, 0.94], ["O", 0.8862, 0.6515, 0.6912], ["Al", 0.3396, 0.5398, 0.8716], ["O", 0.3671, 0.3917, 0.9831], ["O", 0.9954, 0.5712, 0.8919], ["O", 0.7223, 0.698, 0.7588], ["Al", 0.5699, 0.6874, 0.7395], ["O", 0.4742, 0.9174, 0.4687], ["O", 0.0386, 0.3009, 0.6772], ["O", 0.6406, 0.1095, 0.4391], ["O", 0.4841, 0.3441, 0.7184], ["Al", 0.4285, 0.6619, 0.5628], ["O", 0.0025, 0.9561, 0.7737], ["Al", 0.4333, 0.6484, 0.6433], ["O", 0.1535, 0.8188, 0.8166], ["Al", 0.0184, 0.2995, 0.7294], ["O", 0.7582, 0.0088, 0.7782], ["Al", 0.3224, 0.5714, 0.7773], ["Al", 0.3171, 0.0943, 0.661], ["O", 0.095, 0.6023, 0.4569], ["O", 0.7204, 0.2909, 0.4896], ["O", 0.229, 0.651, 0.8879], ["O", 0.8074, 0.7456, 0.9113], ["O", 0.3286, 0.0328, 0.5343], ["O", 0.3271, 0.5451, 0.5389], ["Al", 0.9691, 0.5549, 0.5468], ["O", 0.4958, 0.5004, 0.6554], ["O", 0.2582, 0.4547, 0.6867], ["O", 0.1523, 0.8659, 0.5723], ["O", 0.1645, 0.1042, 0.6863], ["O", 0.9274, 0.1842, 0.743], ["Al", 0.2453, 0.2521, 0.6031], ["O", 0.4607, 0.8409, 0.9641], ["O", 0.8183, 0.5022, 0.5379], ["O", 0.5325, 0.7173, 0.611], ["Al", 0.1341, 0.4208, 0.6566], ["O", 0.2428, 0.9827, 0.9482], ["O", 0.2538, 0.089, 0.6108], ["Ge", 0.6134, 0.5314, 0.848], ["O", 0.7884, 0.7938, 0.4735], ["O", 0.9657, 0.9809, 0.4739], ["Al", 0.7233, 0.0271, 0.5709], ["Al", 0.7721, 0.7332, 0.709], ["Al", 0.8995, 0.4935, 0.6899], ["O", 0.608, 0.0939, 0.7199], ["O", 0.8129, 0.5189, 0.9533], ["O", 0.491, 0.5551, 0.8783], ["O", 0.4008, 0.9666, 0.6649], ["O", 0.5471, 0.5568, 0.5475], ["O", 0.6175, 0.6424, 0.9798], ["O", 0.8672, 0.7979, 0.8289], ["Al", 0.3631, 0.1917, 0.5192], ["O", 0.6703, 0.2019, 0.8316], ["Al", 0.0469, 0.1524, 0.6511], ["O", 0.3276, 0.6342, 0.6061], ["Al", 0.0051, 0.6799, 0.6571], ["Al", 0.4816, 0.3922, 0.7713], ["O", 0.7553, 0.4417, 0.6863], ["O", 0.5848, 0.4554, 0.8032], ["Ge", 0.4765, 0.8969, 0.8521], ["O", 0.9482, 0.7904, 0.624], ["Al", 0.9536, 0.0586, 0.5189], ["O", 0.9687, 0.7, 0.7707], ["Al", 0.856, 0.9214, 0.6436], ["O", 0.0162, 0.3243, 0.9575], ["O", 0.7109, 0.7366, 0.5541], ["O", 0.4555, 0.8026, 0.5443], ["Al", 0.7497, 0.8078, 0.8676], ["Al", 0.2281, 0.5409, 0.5805], ["O", 0.1587, 0.2739, 0.751], ["O", 0.971, 0.1091, 0.9109], ["O", 0.7542, 0.2147, 0.9093], ["O", 0.2364, 0.051, 0.7833], ["O", 0.8443, 0.9611, 0.541], ["O", 0.2412, 0.2572, 0.5497], ["O", 0.5514, 0.8481, 0.7316], ["O", 0.7307, 0.9307, 0.6133], ["Al", 0.2288, 0.1091, 0.8344], ["O", 0.0881, 0.6135, 0.579], ["O", 0.7194, 0.5459, 0.6126], ["Al", 0.5034, 0.182, 0.8326], ["O", 0.4589, 0.5917, 0.7536], ["O", 0.4472, 0.2112, 0.9425], ["O", 0.3525, 0.8558, 0.8856], ["O", 0.9029, 0.5301, 0.811], ["O", 0.9336, 0.2157, 0.5204], ["O", 0.2092, 0.2236, 0.9197], ["O", 0.1416, 0.2319, 0.8267], ["O", 0.2111, 0.4141, 0.6097], ["O", 0.0076, 0.6841, 0.9571], ["O", 0.7009, 0.1743, 0.563], ["O", 0.5132, 0.2911, 0.8732], ["O", 0.3607, 0.1537, 0.8556], ["Al", 0.1505, 0.6431, 0.9344], ["Al", 0.5933, 0.8212, 0.5769], ["Al", 0.1271, 0.3591, 0.9206], ["O", 0.0127, 0.5201, 0.6533], ["Al", 0.2069, 0.0066, 0.5666], ["Al", 0.8225, 0.6629, 0.8015], ["O", 0.018, 0.4075, 0.5385], ["O", 0.7152, 0.4374, 0.8738], ["O", 0.4818, 0.2344, 0.7833], ["O", 0.1268, 0.1282, 0.442], ["Al", 0.2197, 0.1357, 0.7355], ["O", 0.8922, 0.8743, 0.9875], ["Al", 0.1303, 0.0865, 0.9249], ["O", 0.9404, 0.0455, 0.6485], ["O", 0.1022, 0.1093, 0.9824], ["O", 0.3274, 0.6276, 0.8256], ["Al", 0.8749, 0.3604, 0.5097]]}, "definitions": "The barrier for holes is the channel's valence edge less the insulator's, and that for electrons is the insulator's conduction edge less the channel's. By our own rule, the glass's valence edge passes over one filled level for every 20 anions, which in oxides usually puts it 0.2 to 0.7 eV under the highest, and with nitrogen can put it further. Its conduction edge passes over up to as many empty levels that are spread over fewer than ten atoms.", "run_times": ["r²SCAN and HSE06 on the channel's crystal in our DFT code (8 atoms): 44 s on 16 vCPUs (Intel Xeon).", "melt, quench and vibrations of the glass with PET-MAD, 6 runs (125 atoms): 2,701 to 3,593 s each on 4 vCPUs (AMD EPYC).", "r²SCAN relaxation of the glass in our DFT code, 6 runs (125 atoms): 142 to 636 s each on 16 vCPUs (AMD EPYC, Intel Xeon).", "levels of the glass in our DFT code, once with HSE06 and twice with dielectric-dependent PBE0, 6 runs (125 atoms): 190 to 408 s each on 16 vCPUs (AMD EPYC, Intel Xeon).", "melt and quench of the insulator on the channel with PET-MAD, 10 runs (257 atoms): 983 to 1,612 s each on 16 vCPUs (AMD EPYC).", "r²SCAN relaxation of the stack in our DFT code, 10 runs (257 atoms): 194 to 451 s each on 16 vCPUs (AMD EPYC, Intel Xeon)."]}